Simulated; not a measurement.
{"formula": "Cs2FeBr4", "space_group": "P-1", "property": "Bader charges", "method": {"name": "r²SCAN+U+rVV10 (U = 2.5 eV on Fe), with Bader's analysis of the density", "program": "our DFT code", "known_error": "In our tests on over 100 crystals, our DFT code's and VASP's mean charges of an element differed by 0.01 e in the median, and by about 0.3 e at most, in perchlorates, where our DFT code's match a calculation with all the electrons."}, "notes": ["A Bader charge is not an oxidation state: in a salt it's usually smaller, and in an alloy it also counts how the atoms share the space.", "Our own script averages the atoms' charges, and gives any maximum of the density on a bond between two like atoms of a non-metal or metalloid to those atoms.", "The remaining notes are on the crystal's structure and ground state.", "In our tests on five chlorides and bromides, the gap in r²SCAN with a U was up to 1.5 eV too narrow.", "r²SCAN+U+rVV10 can choose the wrong magnetic order, or give one to a crystal that really has none.", "With a U, an order of the d orbitals can distort a crystal far more than it really does."], "structure": {"cell": {"a": 7.173, "b": 7.591, "c": 10.238, "alpha": 89.41, "beta": 70.2, "gamma": 89.89}, "sites": [["Cs", "2i", 0.1664, 0.2542, 0.0303], ["Cs", "2i", 0.2637, 0.7534, 0.3998], ["Fe", "2i", 0.4049, 0.7533, 0.7713], ["Br", "2i", 0.2391, 0.2557, 0.3543], ["Br", "2i", 0.243, 0.0103, 0.7124], ["Br", "2i", 0.2526, 0.4939, 0.7081], ["Br", "2i", 0.3103, 0.7546, 0.0296]], "relaxed_in": "r²SCAN+U+rVV10 (U = 2.5 eV on Fe)", "starting_structure": "a calculated one from the Alexandria database"}, "values": {"mean_charges_e": {"Cs": 0.85, "Fe": 1.17, "Br": -0.72}, "mean_basin_volumes_Å3": {"Cs": 39.2, "Fe": 14.3, "Br": 42.4}}, "ground_state": {"method": "r²SCAN+U+rVV10", "program": "our DFT code", "energy_above_hull_meV_per_atom": 22, "magnetic_order": "antiferromagnetic"}, "notes_on_the_results": {"notes": ["The remaining notes are on the crystal's structure and ground state.", "The crystal's relaxation began in space group P2_1/m with 14 atoms in the primitive cell, and didn't keep that symmetry."]}, "run_times": {"this_property": ["Our DFT code, r²SCAN+U+rVV10 single point with Bader charges (28 atoms, 48 k-points, spin-polarised): 2.2 min on 16 vCPUs (Intel Xeon)."]}}